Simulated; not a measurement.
{"formula": "LiBa4Ga5Se12", "space_group": "P-42_1c", "property": "relaxed structure and ground state", "method": {"name": "revPBE", "program": "dft", "in_general": "The crystal is relaxed with density functional theory in a plane-wave PAW code, using revPBE, a GGA functional, with spin. DFT starts from a learned potential's guess (PET-MAD or PET-OMat) where that lies near the starting structure, and from the starting structure too where the guess goes far. A few collinear magnetic orders are tried wherever a moment survives, and the relaxation keeps the starting symmetry unless such an order lowers it. All this is at 0 K, for perfectly ordered crystals, without zero-point energy, spin–orbit coupling, a Hubbard U or long-range dispersion forces."}, "structure": {"cell": {"a": 14.036, "c": 6.654}, "sites": [["Li", "2a", 0, 0, 0], ["Ba", "8e", 0.0188, 0.3084, 0.0574], ["Ga", "2b", 0, 0, 0.5], ["Ga", "8e", 0.1423, 0.7561, 0.5536], ["Se", "8e", 0.0153, 0.6418, 0.5567], ["Se", "8e", 0.097, 0.9049, 0.7324], ["Se", "8e", 0.1952, 0.7906, 0.2077]], "relaxed_in": "revPBE", "starting_structure": "a measured one from the Crystallography Open Database", "before_relaxation": {"space_group": "P-42_1c", "cell": {"a": 13.591, "c": 6.515}, "sites": [["Li", "2a", 0, 0, 0], ["Ba", "8e", 0.0224, 0.2997, 0.0478], ["Ga", "2b", 0, 0, 0.5], ["Ga", "8e", 0.1416, 0.7566, 0.553], ["Se", "8e", 0.0123, 0.6405, 0.5455], ["Se", "8e", 0.0896, 0.9, 0.7392], ["Se", "8e", 0.196, 0.7919, 0.2097]]}}, "values": {"volume_Å3_per_atom": 29.79, "density_g_per_cm3": 4.69, "formation_energy_eV_per_atom": -1.196, "band_gap_eV": 1.76, "least_direct_gap_eV": 1.76, "magnetic_order": "none"}, "measured": ["Measured at 93 K: a = 13.591 Å and c = 6.515 Å (Yin et al., Dalton Transactions, 2012; COD 7018053). The relaxed volume is 8.9% larger. In the measured cell, the relaxed fractional coordinates put every atom within 0.15 Å of its measured place. One Ba atom's nearest Li in the measured crystal lies at 4.10 Å, and in the relaxed one those two lie 4.35 Å apart. Either the calculation or the measurement may be at fault, since published coordinates are often much less sure than the cell."], "notes_on_the_results": {"notes": ["Relaxed LiBa₄Ga₅Se₁₂: space group P-42_1c, 44 atoms in the primitive cell, 29.79 Å³ per atom, 4.69 g/cm³", "Neighbours: Li has 4 Se at 2.61 Å [LiSe₄ tetrahedron, angles 94 to 118°]. Ba has 8 Se (7 at 3.35 to 3.58 and 1 at 4.03 Å) and 1 Ga at 3.92 Å [1 more Se at 4.31 Å]. Ga1 and Ga2 have 4 Se at 2.40 to 2.49 Å [GaSe₄ tetrahedron, angles 102 to 113°]. Se1 has 1 Ga at 2.40 Å and 4 Ba at 3.35 to 3.44 Å. Se2 has 2 Ga at 2.45 and 2.49 Å, 1 Li at 2.61 Å and 2 Ba at 3.45 and 4.03 Å. Se3 has 2 Ga at 2.47 Å (109° apart) and 2 Ba at 3.46 and 3.58 Å. The shortest Li–Ga distance is 3.33 Å and Ga–Ga 3.98 Å.", "Formation energy: −1.196 eV per atom, from bcc Li (space group Im-3m), bcc Ba (space group Im-3m), α-Ga (space group Cmce) and trigonal Se (space group P3_121).", "Magnetism: no moments survive from a start with parallel spins.", "Band gap (revPBE): 1.76 eV, direct, at Γ. The valence bands are as high at a point near k = (0, 0, 0.13), to within 0.01 eV. Here k is in the reciprocal axes of the conventional cell."]}, "run_times": {"this_calculation": ["The learned potential PET-MAD, first guess at the structure, which DFT may not use (44 atoms): 14 s on 4 vCPUs (Intel Xeon).", "revPBE single point, 2 runs (44 atoms): 1.7 min (32 k-points) and 2.1 min (8 k-points, spin-polarised) on 4 vCPUs (Intel Xeon).", "revPBE relaxation (44 atoms, 8 k-points, 6 steps): 45 s on 16 vCPUs (AMD EPYC).", "revPBE single point with band energies, 2 runs (44 atoms, 8 k-points): 27 s (bands at 14 k-points) and 65 s (bands at 46 k-points) on 16 vCPUs (AMD EPYC).", "Together these used 53 vCPU-minutes."]}}